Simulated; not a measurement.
{"formula": "K3NbSe4", "space_group": "Pnma", "property": "point defect", "of": {"defect": "F on Se's site", "site": ["Se", "8d", 0.1657, 0.5698, 0.9479]}, "method": {"name": "HSE06 supercell at one k-point, with the atoms held where r²SCAN+rVV10 left them after a search in PBEsol, and corrected for its size", "program": "VASP 6.6.1, with our DFT code for the band gap and the permittivities, and pydefect 0.10.1 for the correction"}, "notes": ["Only the nearest neighbours are listed, so longer bonds may be left out.", "The remaining notes are on the crystal's structure and ground state.", "The gap in r²SCAN+rVV10 is typically 20 to 30% too narrow, by our tests."], "caution": "Some of these results are doubtful; see the notes after them.", "values": {"host_band_gap_eV": 2.66, "stable_charges": [1, 0], "further_charges_may_be_stable": true, "transition_levels": [{"charges": "+1/0", "above_valence_band_eV": 1.92, "below_conduction_band_eV": 0.74}]}, "structure": {"cell": {"a": 9.597, "b": 11.005, "c": 9.659}, "sites": [["K", "4c", 0.1298, 0.25, 0.0886], ["K", "8d", 0.0562, 0.5457, 0.2923], ["Nb", "4c", 0.2122, 0.25, 0.5156], ["Se", "4c", 0.19, 0.25, 0.7624], ["Se", "4c", 0.4824, 0.25, 0.0848], ["Se", "8d", 0.1657, 0.5698, 0.9479]], "relaxed_in": "r²SCAN+rVV10", "starting_structure": "a calculated one from the Materials Project"}, "ground_state": {"method": "r²SCAN+rVV10", "program": "our DFT code", "energy_above_hull_meV_per_atom": 0, "magnetic_order": "none"}, "notes_on_the_results": {"notes": ["Charges from +1 to −1 were calculated, in a supercell of 64 atoms whose images lie 13.6 Å apart. There, at one mean-value k-point, away from Γ, VASP relaxed twelve defect structures with PBEsol, and then, with r²SCAN+rVV10, the best at each charge that the defect held. A relaxation stops, often at its first step in the second functional, once it is predicted to gain under 4 meV more in the first or 8 meV in the second, and that gain is counted. One that runs out of steps may have up to 50 meV left. The size correction (after Kumagai and Oba) uses a static permittivity of 6.9 to 10.8 by axis. Of three sites it is on the one that is lowest at a charge of +1, by 0.02 and 0.21 eV in PBEsol. Its other charges were started only there, and on another site its levels may differ.", "VASP then ran HSE06 on three of the defect's structures and on the perfect cell, with the atoms held. Those are the states that were stable in r²SCAN or might become so, and the hybrid hasn't tested any other charge. The valence-band top is the perfect cell's highest level, moved by r²SCAN's step from its k-point to the true top, and the gap of 2.7 eV is HSE06's by our DFT code.", "As the Fermi level rises through the gap, the defect's charge goes from +1 to 0. (+1/0) lies 1.92 eV above the valence-band top and 0.74 eV below the conduction-band bottom. No negative state was found to be stable in the gap (but no starting structure put a second electron into the first one's distortion).", "Counting from the valence-band top, the study from r²SCAN+rVV10's energies, in the same gap, has (+1/0) at 1.61 eV. That study's energy at a charge of 0 isn't plain r²SCAN's, whose self-interaction tends to spread a carrier. The trapped electron's energy is taken from its orbital, as calculated in the same structure without that carrier.", "At a charge of +1, it has 1 Nb at 1.94 Å, where Se had 1 Nb at 2.39 Å, and lies 0.8 Å off the site. At a charge of 0, with one unpaired electron and 92% of the atoms' spin on one Nb, it has 1 Nb at 2.00 Å and 1 K at 2.82 Å, where Se had 1 Nb at 2.39 Å, and lies 0.8 Å off the site.", "With self-interaction taken out, the study in r²SCAN traps an electron 1.04 eV from the conduction-band bottom, at a charge of 0. Methods can differ by half an eV or more on such a carrier, even on one structure.", "At a charge of −1 the extra electrons spread widely from each of the search's usual starting structures that settled in PBEsol, whose conduction band lies too low. So three distorted starting structures were relaxed again at a k-point where that band lies 0.14 eV higher. None gave a settled structure with those electrons localised in the gap. A DX centre isn't ruled out.", "HSE06 often makes so wide a gap too narrow, by a few tenths of an eV or, in the widest, by over 2 eV, so levels may lie further from one edge or both than is given, and one just inside the true gap may be missed."], "on_the_method": {"known_error": "Twenty donors' levels were 0.13 eV from measured ones on average, but the eight deeper than 0.1 eV were 0.3 off and the worst 1.2."}}, "run_times": {"this_property": ["Our DFT code, r²SCAN single point (32 atoms, 8 k-points): 24 s on 4 vCPUs (AMD EPYC).", "Our DFT code, r²SCAN single point (32 atoms, 36 k-points): 13 s on 16 vCPUs (AMD EPYC).", "Our DFT code, r²SCAN single point with band energies, 2 runs (32 atoms): 9 s (3×3×3 k-mesh, bands at 4 k-points) and 27 s (8 k-points, bands at 46 k-points) on 16 vCPUs (AMD EPYC).", "Our DFT code, r²SCAN single point with band energies (32 atoms, 8 k-points, bands at 4 k-points): 27 s on 4 vCPUs (AMD EPYC).", "Our DFT code, HSE06 single point (32 atoms, 4 k-points): 3.0 min on 32 vCPUs (Intel Xeon).", "Our DFT code, r²SCAN DFPT Γ-point phonons, permittivity and Born charges with their ground state (32 atoms, 3×3×3 k-mesh, further k-points of its own for the field's response): 7.2 min on 16 vCPUs (Intel Xeon).", "pydefect, finite-size charge corrections, 17 runs: 2 to 5 s each on 4 vCPUs (AMD EPYC), summing to 48 s.", "Its runs, timed or not, include those on the perfect crystal, and the semilocal search for the defect's structures."]}}